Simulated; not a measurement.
{"formula": "SrMgMn(PO4)2", "space_group": "P-1", "property": "magnetic ground state among collinear orders", "method": {"name": "r²SCAN+U (U = 1.7 eV on Mn)", "program": "dft", "known_error": "On oxides and halides with a U in our tests, it told rightly whether a magnet has a net moment or is an antiferromagnet in 158 of 184, missed measured ordered moments by 0.3 μB on average, and gave an order to 10 of 11 that really have none. Its competing phases and elements may have used one too. Put on one zero, their energies agreed within 0.13 meV per atom in nine of ten, but about one magnetic run in fifty ended in another state."}, "notes": ["The moments are spins alone, and a site's is that within a sphere whose radius is about 0.4 of its atom's shortest bond.", "In our tests on oxides of divalent Mn or Ni, the gap in r²SCAN with a U was mostly too narrow, by up to 1.8 eV."], "caution": "Some of these results are doubtful; see the notes after them.", "values": {"magnetic_order": "antiferromagnetic", "kind_of_order_is_decided_in_this_method": true, "net_moment_μB_per_formula_unit": 0.0, "site_moments_μB": {"Mn": [4.14, -4.14]}, "list_of_orders": [{"order": "the ground state's order (spins opposed in all of the Mn–Mn pairs at 3.18 Å, all at 4.24 Å, none at 4.83 Å and all at 7.89 Å)", "energy_meV_per_magnetic_atom": -5.8}, {"order": "spins opposed in all of the Mn–Mn pairs at 3.18 Å, all at 4.24 Å, none at 4.83 Å and none at 7.89 Å", "energy_meV_per_magnetic_atom": -5.8}, {"order": "spins opposed in all of the Mn–Mn pairs at 3.18 Å, all at 4.24 Å, all at 4.83 Å and all at 7.89 Å", "energy_meV_per_magnetic_atom": -4.8}, {"order": "spins opposed in all of the Mn–Mn pairs at 3.18 Å, all at 4.24 Å, all at 4.83 Å and none at 7.89 Å", "energy_meV_per_magnetic_atom": -4.8}, {"order": "parallel spins", "energy_meV_per_magnetic_atom": 0}]}, "structure": {"cell": {"a": 5.548, "b": 6.716, "c": 9.415, "alpha": 110.05, "beta": 101.53, "gamma": 98.05}, "sites": [["Sr", "2i", 0.2525, 0.2989, 0.051], ["Mg", "2i", 0.002, 0.0948, 0.3505], ["Mn", "2i", 0.3657, 0.6633, 0.4426], ["P", "2i", 0.1635, 0.4764, 0.6989], ["P", "2i", 0.3855, 0.9201, 0.2285], ["O", "2i", 0.0242, 0.2358, 0.5861], ["O", "2i", 0.0351, 0.384, 0.3177], ["O", "2i", 0.1737, 0.9558, 0.1133], ["O", "2i", 0.2548, 0.5025, 0.8683], ["O", "2i", 0.3271, 0.6874, 0.2214], ["O", "2i", 0.3498, 0.0236, 0.7938], ["O", "2i", 0.3674, 0.0736, 0.3918], ["O", "2i", 0.3877, 0.5496, 0.6393]], "relaxed_in": "r²SCAN+U (U = 1.7 eV on Mn)", "starting_structure": "a calculated one from the Materials Project"}, "ground_state": {"method": "r²SCAN+U", "program": "dft", "energy_above_hull_meV_per_atom": 15}, "notes_on_the_results": {"notes": ["By their coarse meshes of k-points, the list's energies can be several meV off.", "Spins are opposed in all of the Mn–Mn pairs at 3.18 Å and in all at 4.24 Å. The spins form (101) layers 1.6 to 2.5 Å apart, two up and two down.", "This is the lowest state found from 16 collinear starts. The list's distances and energies, per Mn, are from rougher runs with fewer k-points, on the structure relaxed from parallel spins. With the full k-points, and relaxed only where that promised a gain, this state lies 5.8 meV per Mn below parallel spins. Relaxing this order promised next to no gain, so its structure is the one to which the parallel start relaxed. The list leaves out further states, from −4.7 up."]}}